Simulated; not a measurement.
{"formula": "PON", "space_group": "Cc", "property": "Seebeck coefficient against doping and temperature", "of": {"carriers": "electrons"}, "method": {"name": "Boltzmann equation at a constant relaxation time, on r²SCAN's bands with spin–orbit coupling", "program": "The DFT code and BoltzTraP2 26.3.1", "known_error": "In our only tests with gaps over 1 eV in r²SCAN, on three oxides and TiCoSb, whose gaps reach 2.2 eV, it fell short of all 14 measured coefficients, typically by a third."}, "notes": ["BoltzTraP2 interpolated the bands from 307 k-points that symmetry leaves distinct, and misses further points near the edges by about 1 meV.", "Each mass is that of one parabolic band with as many electrons and the same conductivity or Seebeck coefficient.", "The values without an axis are for grains of all orientations side by side. In so low a symmetry the axes are the conductivity's principal ones, which are found anew at each doping and temperature.", "While one sign of carrier conducts, the coefficient depends on how the relaxation time changes with energy, and not on its length. The second set of values has scattering in proportion to the density of states, which in doped crystals missed measurements by more, nearly always falling short, and sometimes had the wrong sign.", "Doping only moves the Fermi level in the static crystal's bands, which is crude at 10²¹ per cm³. Phonon drag and polarons are left out, and whether the crystal can be so doped or so heated isn't calculated.", "The remaining notes are on the crystal's structure and ground state.", "The gap in r²SCAN is typically 20 to 30% too narrow, by our tests."], "caution": "Some of these results are doubtful; see the notes after them.", "structure": {"cell": {"a": 6.555, "b": 6.573, "c": 4.619, "beta": 130.81}, "sites": [["P", "4a", 0, 0.1399, 0], ["O", "4a", 0.0717, 0.0609, 0.7476], ["N", "4a", 0.1921, 0.3201, 0.2515]], "relaxed_in": "r²SCAN", "starting_structure": "a calculated one from the Alexandria database"}, "values": {"net_doping_per_cm3": [1e+18, 1e+19, 1e+20, 1e+21], "seebeck_coefficient_microvolt_per_K": {"300 K": [-508, -312, -135, -39], "600 K": [-602, -405, -216, -82], "900 K": [-665, -467, -275, -123]}, "seebeck_coefficient_with_scattering_by_density_of_states_microvolt_per_K": {"300 K": [-456, -262, -95, -9], "600 K": [-545, -348, -161, -25], "900 K": [-597, -399, -206, -48]}, "seebeck_coefficient_by_axis_microvolt_per_K": {"best conducting": {"300 K": [-510, -314, -138, -44], "600 K": [-608, -410, -221, -88], "900 K": [-673, -476, -283, -131]}, "second": {"300 K": [-506, -310, -133, -38], "600 K": [-599, -402, -212, -79], "900 K": [-660, -462, -270, -117]}, "third": {"300 K": [-507, -310, -132, -28], "600 K": [-594, -396, -205, -65], "900 K": [-649, -451, -258, -106]}}, "conductivity_over_relaxation_time_1e18_per_ohm_m_s": {"300 K": [0.026, 0.26, 2.5, 21], "600 K": [0.025, 0.24, 2.4, 20], "900 K": [0.023, 0.23, 2.2, 19]}, "conductivity_over_relaxation_time_by_axis_1e18_per_ohm_m_s": {"best conducting": {"300 K": [0.04, 0.4, 3.9, 36], "600 K": [0.039, 0.39, 3.8, 35], "900 K": [0.037, 0.37, 3.7, 34]}, "second": {"300 K": [0.022, 0.22, 2.1, 16], "600 K": [0.02, 0.2, 1.9, 16], "900 K": [0.018, 0.18, 1.8, 15]}, "third": {"300 K": [0.016, 0.16, 1.6, 11], "600 K": [0.015, 0.15, 1.4, 10], "900 K": [0.013, 0.13, 1.3, 9.5]}}, "fermi_level_above_the_conduction_band_bottom_eV": {"300 K": [-0.09, -0.03, 0.06, 0.28], "600 K": [-0.23, -0.11, 0.02, 0.27], "900 K": [-0.4, -0.22, -0.03, 0.24]}, "conductivity_mass_in_electron_masses": {"300 K": [1.1, 1.1, 1.1, 1.4], "600 K": [1.1, 1.2, 1.2, 1.4], "900 K": [1.2, 1.2, 1.3, 1.5]}, "seebeck_mass_in_electron_masses": {"300 K": [1.1, 1.1, 1.1, 1.3], "600 K": [1.2, 1.2, 1.2, 1.4], "900 K": [1.3, 1.3, 1.3, 1.6]}, "highest_power_factor_over_relaxation_time_1e10_W_per_m_K2_s": {"300 K": 4.6, "600 K": 14, "900 K": 29}, "doping_at_that_power_factor_per_cm3": {"300 K": 1e+20, "600 K": 1e+21, "900 K": 1e+21}, "seebeck_coefficient_at_that_power_factor_microvolt_per_K": {"300 K": -130, "600 K": -82, "900 K": -123}, "with_a_coefficient_of_at_least_100_microvolt_per_K": {"highest_power_factor_over_relaxation_time_1e10_W_per_m_K2_s": {"600 K": 13}, "doping_at_that_power_factor_per_cm3": {"600 K": 4e+20}, "seebeck_coefficient_at_that_power_factor_microvolt_per_K": {"600 K": -116}}, "gap_of_these_bands_eV": 5.77}, "ground_state": {"method": "r²SCAN", "program": "dft", "energy_above_hull_meV_per_atom": 0, "magnetic_order": "none"}, "notes_on_the_results": {"notes": ["The bands have a gap of 5.77 eV, against a gap of 5.77 eV without spin–orbit coupling.", "Within 0.3 eV of their bottom, the conduction bands have minima at Γ (one valley).", "The highest power factor is sought among the dopings of 10¹⁷ to 10²¹ per cm³ that give the coefficient the carriers' own sign, and leave the Fermi level within 0.5 eV of the gap. At 600 and 900 K it is still rising at one of those limits. At 600 K its coefficient is under 100 μV/K in size, so the carriers' own conduction of heat would leave a poor thermoelectric."]}, "run_times": {"this_property": ["r²SCAN+SOC single point with band energies, 2 runs (6 atoms, 5×5×5 k-mesh): 8 s (bands at 197 k-points) and 10 s (bands at 150 k-points) on 16 vCPUs (AMD EPYC).", "BoltzTraP2, band interpolation and Boltzmann transport (6 atoms, 8 bands, 307 irreducible k-points): 7 s on 4 vCPUs (Intel Xeon).", "BoltzTraP2, band interpolation and search for valleys (6 atoms, 8 bands, 307 irreducible k-points): 3 s on 4 vCPUs (Intel Xeon).", "Together these used 5.5 vCPU-minutes."]}}